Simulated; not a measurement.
{"fragment": "AlH(CH3)", "formula": "AlCH4", "covered_by": "Ni*, 21 in the cell, or 22.4 a nm²", "face": "NiAl(110)", "about": "Part of a network of reactions for the thermal atomic layer deposition of NiAl on itself. The slab was cut from the crystal at rev-vdW-DF2's lattice (a = 2.881 Å), and is 6.2 Å thick, with its lowest 50% of atoms held and Al and Ni outermost. In rev-vdW-DF2 it had the lowest surface energy of 8 endings of 5 low-index faces that aren't polar, each in its smallest cell, at chemical potentials midway between those of the film's equilibria with its two neighbouring solids. In rev-vdW-DF2's tests of this slab with Cl, CO and an adatom, a finer k-mesh than the energies' moved an energy of adsorption by up to 0.02 eV (1.2%), a wider cell (where the site was the same) by 0.01 eV (1.1%), and more held layers by 0.04 eV (2.9%), where the percentages are of those energies' mean size.", "method": "Plane-wave PAW DFT in our DFT code. rev-vdW-DF2 made the structures and vibrations, from starts that learned potentials proposed, and r²SCAN+rVV10, optB88-vdW and RPBE are single points on those structures. optB88-vdW is close kin to rev-vdW-DF2, so their agreement shows little. RPBE has no dispersion, so it binds large fragments too weakly, to the slab and to each other. A star marks what is adsorbed. Energies are electronic, with no zero-point energy unless they say so. PET-MAD ran with D3 dispersion. The slab is Al32Ni32, with its lowest 32 atoms held, in a cell of 0.94 nm² by 25 Å, with a dipole correction. Its k-mesh is 2×2 shifted for structures and 3×3 for energies, which are extrapolated from a Gaussian smearing of 0.2 eV. Each energy had a search for lower electronic states. rev-vdW-DF2's also tested for a magnet, and the other methods have spin only where it found one. But r²SCAN+rVV10, which favours magnets, was tried with spin on this layer in any case. In a bond or a structure the slab's atoms are marked (s) and the layer's (l), and z is from the slab's highest atom under the layer alone. Atoms count as bonded within 1.22 times the sum of their covalent radii plus 0.1 Å, and hollows of different stacking aren't told apart. Wavenumbers are with the slab held still, so by the reduced mass the stretch of a bond to one of its atoms is too low, by up to about half where that atom is much the lighter. The layer is held still too, so the stretch of a heavy atom's bond to one of its light atoms can be several times too low. The layer serves as the surface. Its atoms stay near their places in the lowest arrangement found in which all touch the slab, and none of the slab's moves by over about 1.8 Å. Each energy is taken against that layer alone. Whatever the equation names is added to the whole layer. Whether such a layer would form, or last at a process's temperature, isn't tested here.", "the_layer_alone_in_rev-vdW-DF2": {"copies_by_their_bonds": {"Ni to 1 Al and 1 Ni": 8, "Ni to 2 Al and 1 Ni": 6, "Ni to 1 Al": 4, "Ni to 2 Al and 2 Ni": 2, "Ni to 1 Ni": 1}, "contacts_of_bonding_length_between_copies": {"Ni–Ni": 63}}, "known_errors": ["Against 9 binding energies of H, O and small molecules on Ru, Rh and Ir, derived from measurements, the mean absolute error was 0.33 eV (29% of the mean size) in rev-vdW-DF2, 0.49 (43%) in r²SCAN+rVV10, 0.33 (29%) in optB88-vdW and 0.29 (25%) in RPBE. In rev-vdW-DF2, all of them were too strong. RPBE's error is mostly that of NH₃ and two alkanes, which it binds too weakly or not at all. In rev-vdW-DF2, 7 differences between them of over 0.2 eV (0.61 on average) were 25% off, and 100% had the right sign. So rev-vdW-DF2 missed our pass mark (0.2 eV and 25%, with differences under 50% off and 85% right in sign). Trends between faces are barely tested. No measured case had a halogen, a precursor or a large ligand, or was on Mo or a compound.", "In all 26 whole reactions that were checked against tabulated enthalpies (of metal halides, carbonyls and RuO₄), all four methods put the way from the gaseous precursor to the film too far uphill, by a mean 1.6 to 1.9 eV a molecule (47% to 57% of the mean size). Their spread doesn't show this error, and how it's shared among the steps is unknown.", "That check is of clean faces. Among spectators only two values were checked, water's binding among O on Ru and CO's barrier to burning among O on Rh (with 0.44 of a layer, against the measured 0.5), and the mean absolute error was 0.18 eV (20% of the mean size) in rev-vdW-DF2, 0.33 (37%) in r²SCAN+rVV10, 0.18 (21%) in optB88-vdW and 0.27 (30%) in RPBE. These are too few for a pass.", "A lower arrangement may exist. A fragment that is no step's reactant has seldom had such a start.", "Of 161 random states and tops on covered faces, a search twice as long from another seed found one lower by over 0.1 eV for 29 (18%), by 1.12 eV at most, and only a higher one for 25. It found one for 1 of the 2 that had none.", "In 14 random cases with no spin in the narrower cells, VASP's r²SCAN+rVV10 gave the saddles' heights over their two ends within 0.008 eV of this program's on average (1.0% of their mean size), and 0.04 eV at worst."], "search": "The learned potential PET-MAD relaxed 40 starts, and then 16 changes to the lowest. Another learned potential relaxed the lowest again, with more starts. DFT relaxed 3 of the proposed structures.", "reaction": "Al(solid) + CH4(g) → AlH(CH3)*", "its_energy_eV": {"covered": {"rev-vdW-DF2": -1.27, "r²SCAN+rVV10": -1.4, "optB88-vdW": -1.36, "RPBE": -0.82, "range": "0.58 eV, 48% of their mean size (0.13 eV without RPBE)", "signs": "agree"}, "clean": {"rev-vdW-DF2": -0.49, "r²SCAN+rVV10": -0.67, "optB88-vdW": -0.54, "RPBE": -0.11}}, "rise_from_the_clean_face_eV": {"rev-vdW-DF2": -0.78, "r²SCAN+rVV10": -0.73, "optB88-vdW": -0.82, "RPBE": -0.71, "range": "0.11 eV, 14% of their mean size (0.09 eV without RPBE)", "signs": "agree"}, "in_rev-vdW-DF2": {"bonded": "Al to 4 Ni; H to 1 Ni", "bonded_on_the_clean_face": "Al to 2 Al and 2 Ni; H to 1 Ni", "bonds_to_the_slab_Å": {"Al1–Ni(l)": [2.45, 2.45, 2.47, 2.52], "H6–Ni(l)": [1.53]}, "own_bonds_Å": {"Al1–C2": 1.95, "C2–H3": 1.1, "C2–H4": 1.1, "C2–H5": 1.1, "Al1–H6": 1.88}, "bader_charge_e": 0.9, "bader_charges_e": {"Al1": 2.01, "C2": -0.73, "H3": 0.02, "H4": 0.01, "H5": 0.01, "H6": -0.43}, "work_function_eV": {"the_layer_alone": 5.3, "with_it": 5.05}, "wavenumbers_cm-1": "54 69 83 117 148 239 253 617 638 645 838 1161 1388 1395 1668 2933 3008 3028", "moment_of_the_cell_μB": {"the_layer_alone": 1.29, "with_it": 0}, "structure_Å": "Al1 0.00 0.00 3.71; C2 -0.35 -0.49 5.56; H3 -0.98 -1.39 5.63; H4 -0.86 0.33 6.08; H5 0.60 -0.69 6.09; H6 1.08 1.53 3.93; Ni(l) 1.22 1.71 2.41; Ni(l) -0.85 0.82 1.56; Ni(l) 1.06 -0.54 1.56; Ni(l) -1.00 -1.43 1.89"}, "doubts": ["Some of these results are doubtful; see the notes after them."], "notes_on_the_results": {"doubts": ["AlH(CH3)* has a moment in r²SCAN+rVV10 that differs from rev-vdW-DF2's by over 2 μB, so that energy may include the slab's own magnetism.", "In rev-vdW-DF2 1 of 3 starts of AlH(CH3)* didn't stay as they were. The lowest of those became Al(CH3)* + H*, 0.22 eV below the given state, which may be short-lived.", "The layer alone has a moment in r²SCAN+rVV10 and RPBE that differs from rev-vdW-DF2's by over 2 μB, so that energy may include the slab's own magnetism.", "The layer alone had the program's warning on its electronic state: unconfirmed state."]}, "run_times": ["a search for a fragment's layers with the learned potential PET-MAD (86 atoms): 1,406 s on 16 vCPUs (AMD EPYC).", "anneals by molecular dynamics, and relaxations with a learned potential, and not DFT (85 atoms): 86 s on one shared H100.", "relaxations with a learned potential, and not DFT, 2 runs (85 to 91 atoms): 1 to 20 s each on one shared H100.", "rev-vdW-DF2 relaxation of a slab in our DFT code, 7 runs (85 to 91 atoms): 142 to 427 s each on 16 vCPUs (AMD EPYC, Intel Xeon).", "rev-vdW-DF2 single point on a slab in our DFT code, with a search for lower electronic states, 4 runs (85 to 91 atoms): 182 to 466 s each on 16 vCPUs (AMD EPYC, Intel Xeon).", "a search for a fragment's poses with the learned potential PET-MAD (91 atoms): 401 s on 16 vCPUs (Intel Xeon).", "r²SCAN+rVV10 single point on a slab in our DFT code, with a search for lower electronic states, 3 runs (85 to 91 atoms): 160 to 1,963 s each on 16 vCPUs (AMD EPYC, Intel Xeon).", "optB88-vdW single point on a slab in our DFT code, with a search for lower electronic states, 2 runs (85 to 91 atoms): 69 to 643 s each on 16 vCPUs (AMD EPYC).", "RPBE single point on a slab in our DFT code, with a search for lower electronic states, 2 runs (85 to 91 atoms): 70 to 316 s each on 16 vCPUs (AMD EPYC).", "rev-vdW-DF2 force constants of an adsorbate by finite differences in our DFT code (91 atoms): 432 s on 16 vCPUs (AMD EPYC)."]}